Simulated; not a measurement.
{"formula": "Eu2YbCoC4", "space_group": "C2/m", "property": "Bader charges", "method": {"name": "r²SCAN, with Bader's analysis of the density", "program": "our DFT code", "known_error": "In our tests on over 100 crystals, our DFT code's and VASP's mean charges of an element differed by 0.01 e in the median, and by about 0.3 e at most, in perchlorates, where our DFT code's match a calculation with all the electrons."}, "notes": ["Sites are numbered by element in the order of the structure's list, and are given only where an element's atoms differ by 0.05 e or more.", "A Bader charge is not an oxidation state: in a salt it's usually smaller, and in an alloy it also counts how the atoms share the space.", "Our own script averages the atoms' charges, and gives any maximum of the density on a bond between two like atoms of a non-metal or metalloid to those atoms.", "Electrons between the atoms, as in an electride, count as an atom's unless the density has a maximum there.", "The values leave out spin–orbit coupling.", "The remaining notes are on the crystal's structure and ground state.", "r²SCAN can give a metal moments that are too large, or that the real one lacks, and can choose the wrong order."], "caution": "The crystal's structure or ground state is in some doubt; see the notes after the results.", "structure": {"cell": {"a": 16.503, "b": 3.638, "c": 4.235, "beta": 97.74}, "sites": [["Eu", "4i", 0.1744, 0, 0.7182], ["Yb", "2a", 0, 0, 0], ["Co", "2d", 0, 0.5, 0.5], ["C", "4i", 0.3329, 0, 0.7702], ["C", "4i", 0.4057, 0, 0.6775]], "relaxed_in": "r²SCAN", "starting_structure": "a calculated one from the Open Quantum Materials Database"}, "values": {"mean_charges_e": {"Eu": 1.39, "Yb": 1.39, "Co": -0.31, "C": -0.97}, "charges_of_unlike_sites_e": {"C1": -0.9, "C2": -1.03}, "mean_basin_volumes_Å3": {"Eu": 19.1, "Yb": 15.7, "Co": 17.0, "C": 13.8}}, "ground_state": {"method": "r²SCAN", "program": "our DFT code", "energy_above_hull_meV_per_atom": 42, "magnetic_order": "antiferromagnetic", "kind_of_order_is_decided_in_this_method": false}, "notes_on_the_results": {"notes": ["The remaining notes are on the crystal's structure and ground state.", "r²SCAN puts Eu's filled 4f levels too high, which narrows the gap of a compound of divalent Eu or closes it, and its volume can be 5% too small. It also binds trivalent Eu too weakly, by about 0.6 eV for each Eu atom beyond its usual error, in our test against measurement. r²SCAN binds trivalent Yb too weakly, by about 0.6 eV for each Yb atom beyond its usual error, and divalent YbCl₂ by 0.4, in our tests against measurement. It also puts Yb's filled 4f levels too high, which narrows the gap of a compound of divalent Yb or closes it. r²SCAN puts the magnetic metals Cr, Fe and Co too low in energy beside many of their compounds, so one that has been made can seem unstable, most of all where that element is among its competing phases.", "The magnetic order is undecided, since the lowest states are too close to rank with confidence.", "In its magnetic order, a distortion shifts atoms by up to 0.01 Å, which is averaged out in the structure that is given.", "Spin–orbit coupling takes the ground state's density of states at the Fermi level from 0.58 to 1.02 per eV per atom. So large a change may come from a sharp peak, and is then unreliable."]}, "run_times": {"this_property": ["Our DFT code, r²SCAN single point with Bader charges, with its SCF unconverged (16 atoms, 400 k-points, spin-polarised): 8.3 min on 16 vCPUs (AMD EPYC).", "Our DFT code, r²SCAN single point with Bader charges (16 atoms, 400 k-points, spin-polarised): 14 min on 32 vCPUs (Intel Xeon).", "Together these used 9.9 vCPU-hours."]}}